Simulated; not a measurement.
{"formula": "Ag2AsOF5", "space_group": "Imm2", "property": "relaxed structure and formation energy", "method": {"name": "r²SCAN", "program": "dft", "known_error": "On oxides and halides in our tests, it missed measured formation enthalpies by 0.07 eV per atom and volumes by 1% on average. Its competing phases and elements may have used any of our builds. Put on one zero, their energies agreed within 0.13 meV per atom in nine of ten, but about one magnetic run in fifty ended in another state."}, "notes": ["A learned potential took the relaxation's first steps, and DFT finished it. No distortion of lower symmetry was looked for, except any that an order of spins or orbitals brings, so the crystal may be unstable against one.", "The hull is built from a list of measured and predicted phases of these elements, in the same method. Most of those were relaxed by a learned potential and then loosely by DFT, which in a few left the potential's cell as it was.", "In our tests the cohesive energies of 22 transition metals missed by 0.4 eV per atom on average, and a compound carries its elements' errors in proportion.", "A label such as F1 counts that element's sites, in the structure's order.", "The formation energy is relative to fcc Ag, black As (not its usual form), O₂ molecules and F₂ molecules.", "Our list of phases has no other structure of this formula, so none was compared.", "r²SCAN puts Cu's and Ag's filled d levels too high, so such a compound's gap is typically 1 to 2 eV too narrow, and can close."], "values": {"formation_energy_eV_per_atom": -1.617, "energy_above_hull_meV_per_atom": 66, "cohesive_energy_eV_per_atom": 3.38, "band_gap_eV": 1.92, "gap_is_direct": true, "least_direct_gap_eV": 1.92, "density_g_per_cm3": 4.36, "volume_Å3_per_atom": 17.01, "magnetic_order": "none", "dimensions_of_bonding": 3, "is_polar": true, "nearest_neighbours_Å": {"As–O": 1.69, "As–F": 1.77, "Ag–O": 2.19}, "neighbours": {"Ag": "1 O at 2.19 Å and 4 F (2 at 2.42, 1 at 2.59 and 1 at 2.91 Å) [2 more F at 3.12 Å]", "As": "1 O at 1.69 Å and 5 F (2 at 1.77, 1 at 1.78 and 2 at 1.81 Å) [AsOF₅ octahedron, angles 85 to 95°]", "O": "1 As at 1.69 Å and 2 Ag at 2.19 Å", "F1": "1 As at 1.78 Å and 2 Ag at 2.59 Å", "F2": "1 As at 1.81 Å and 2 Ag at 2.42 Å", "F3": "1 As at 1.77 Å and 1 Ag at 2.91 Å (As–F–Ag 88°)"}, "shortest_distances_of_other_pairs_Å": {"Ag–Ag": 3.82}, "lowest_mixture_of_other_formulas": [{"formula": "AgAsF6", "space_group": "R-3", "share_of_atoms": 0.667, "formation_energy_eV_per_atom": -2.079, "structure_is_from": "Alexandria"}, {"formula": "Ag3AsO4", "space_group": "C2/c", "share_of_atoms": 0.222, "formation_energy_eV_per_atom": -0.757, "structure_is_by_analogy": true}, {"formula": "AgF", "space_group": "P6_3/mmc", "share_of_atoms": 0.111, "formation_energy_eV_per_atom": -1.159, "structure_is_from": "our own calculations"}], "energy_above_that_mixture_meV_per_atom": 66}, "structure": {"cell": {"a": 6.196, "b": 7.875, "c": 6.275}, "sites": [["Ag", "4d", 0, 0.2426, 0], ["As", "2a", 0, 0, 0.4384], ["O", "2a", 0, 0, 0.1694], ["F", "2a", 0, 0, 0.7221], ["F", "4c", 0.2908, 0, 0.4627], ["F", "4d", 0, 0.224, 0.4628]], "relaxed_in": "r²SCAN", "before_relaxation": {"source": "a calculated one, made by putting other elements into a structure from the Materials Project or the Crystallography Open Database and relaxing it with the learned potential PET-OMat", "space_group": "Imm2", "cell": {"a": 6.488, "b": 7.789, "c": 6.479}, "sites": [["Ag", "4d", 0, 0.2444, 0], ["As", "2a", 0, 0, 0.4333], ["O", "2a", 0, 0, 0.1669], ["F", "2a", 0, 0, 0.7143], ["F", "4c", 0.2863, 0, 0.4569], ["F", "4d", 0, 0.2307, 0.4553]]}}, "notes_on_the_results": {"notes": ["Through its 1 O and 4 F, Ag shares edges with 2 Ag and 1 As, and corners with 3 As. Through its 1 O and 5 F, As shares edges with 2 Ag, and corners with 6 Ag.", "The AgF in the mixture lies 20 meV per atom below a measured form, which is in space group Fm-3m (COD 9008598).", "No moments survive from a start with parallel spins.", "The band gap is direct, at Γ."]}, "run_times": {"relaxation_and_ground_state": ["The learned potential PET-MAD, first guess at the structure, which DFT may not use (9 atoms): 12 s on 4 vCPUs (AMD EPYC).", "r²SCAN single point, 2 runs (9 atoms): 13 s (4×4×4 k-mesh, spin-polarised) and 13 s (288 k-points) on 4 vCPUs (AMD EPYC).", "r²SCAN relaxation (9 atoms, 4×4×4 k-mesh, 5 steps): 12 s on 4 vCPUs (AMD EPYC).", "r²SCAN single point with band energies, 2 runs (9 atoms, 4×4×4 k-mesh): 9 s (bands at 16 k-points) and 14 s (bands at 92 k-points) on 4 vCPUs (AMD EPYC).", "Together these used 4.9 vCPU-minutes."]}}